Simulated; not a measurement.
{"series": "A molecule breaks one of a surface atom's bonds (the etchant: HF; the proton's relay: H₂O; the surface: Si₀.₅Ge₀.₅(100), with OH on each dimer's Si and H on its Ge, on alternate sides of the row; the site: 4; the atom's end groups: (OH); the atom's bonds to the solid: 3; the kind of bond: one to the solid)", "what_changes": "the bond", "about": "These values are gathered from the members' own records, and the series may have further members that aren't given here. A pair of members is compared in the methods that have both. The methods disagree on it if two put it in opposite orders, each by more than any stated margin, and it's otherwise too close to tell if one is within that margin. Signs are counted likewise. A percentage is null where the mean size is within the margin. Agreement between methods doesn't show that they're right.", "quantities": [{"quantity": "the barrier from the lowest earlier minimum on the surface to the saddle, in eV", "methods_and_checks": [{"for": ["to *Ge (a back bond)"], "about": "Plane-wave PAW DFT on slabs in VASP 6.6.1, with no zero-point terms. A learned potential proposed the structures, r²SCAN+rVV10 converged them, and any other method is a single point on those. Where 17 saddles from the same search were set against experiments, mostly for small molecules on silicon and metals, r²SCAN+rVV10's energy from the gas was off by 0.38 eV on average (70% of their mean size), and too low in 16. Against seven measured activation energies of eliminations from silanes, halodisilanes and germanes in the gas, r²SCAN+rVV10 with zero-point terms was off by 0.18 eV on average (8%), and missed our mark on the changes between like reactions (0.28 eV off, or about 100% of their mean size). On those molecules ωB97M-V (7%) and CCSD(T) (5%) met our marks. The highest step of one atom's removal didn't predict the measured activation energies of eight whole etches of Si and SiO₂, and missed our mark. Three of those, all by halogens or their atoms, had a stage for which no path to a stable product was found, and the other five were off by 0.8 eV on average (about 80%). These checks, and any counts of repeated searches, are from calculations in our DFT code, another code. The quickest 26 of 28 steps that were searched afresh in both codes had the same sort of outcome, though in one a search found only a part of the path. Their r²SCAN+rVV10 barriers and other energies differed by a mean 0.018 eV (under 2%), and by at most 0.05 eV but for two reaction energies (0.13 and 0.28 eV), whose searches probably found different products. The other 2 weren't compared. RPBE has no dispersion term, so can put a state that dispersion binds, as it does a large adsorbed molecule, far too high. The methods' agreement is therefore also counted without it."}, {"for": ["to *GeH (a dimer bond)"], "about": "Plane-wave PAW DFT on slabs in VASP 6.6.1, with no zero-point terms. A learned potential proposed the structures, r²SCAN+rVV10 converged them, and any other method is a single point on those. Where 17 saddles from the same search were set against experiments, mostly for small molecules on silicon and metals, r²SCAN+rVV10's energy from the gas was off by 0.38 eV on average (70% of their mean size), and too low in 16. Against seven measured activation energies of eliminations from silanes, halodisilanes and germanes in the gas, r²SCAN+rVV10 with zero-point terms was off by 0.18 eV on average (8%), and missed our mark on the changes between like reactions (0.28 eV off, or about 100% of their mean size). On those molecules ωB97M-V (7%) and CCSD(T) (5%) met our marks. The highest step of one atom's removal didn't predict the measured activation energies of eight whole etches of Si and SiO₂, and missed our mark. Three of those, all by halogens or their atoms, had a stage for which no path to a stable product was found, and the other five were off by 0.8 eV on average (about 80%). These checks, and any counts of repeated searches, are from calculations in our DFT code, another code. The quickest 26 of 28 steps that were searched afresh in both codes had the same sort of outcome, though in one a search found only a part of the path. Their r²SCAN+rVV10 barriers and other energies differed by a mean 0.018 eV (under 2%), and by at most 0.05 eV but for two reaction energies (0.13 and 0.28 eV), whose searches probably found different products. The other 2 weren't compared. RPBE has no dispersion term, so can put a state that dispersion binds, as it does a large adsorbed molecule, far too high. The methods' agreement is therefore also counted without it. A value “on a cluster” is a hybrid's on the slab, corrected to the named method on a cluster that is cut from it, and so isn't independent of that hybrid's."}], "members": [{"member": "to *Ge (a back bond)", "note": "Its own record lists a doubt. The first saddle only exchanges the acid's proton with one of the water's, which the step doesn't need. At the second the bond has already parted, and the water delivers the proton. ", "r²SCAN+rVV10": 1.27, "HSE06-D3(BJ)": 1.47, "rev-vdW-DF2": 1.25, "RPBE": 1.45}, {"member": "to *GeH (a dimer bond)", "note": "Its own record lists a doubt.", "r²SCAN+rVV10": 0.91, "HSE06-D3(BJ)": 1.04, "rev-vdW-DF2": 0.88, "RPBE": 1.13}], "agreement": {"margin": 0.03, "all methods but RPBE": {"on_each_member's_sign": {"agree": 2, "disagree": 0}, "on_each_pair's_order": {"agree": 1, "disagree": 0}}, "all methods": {"on_each_member's_sign": {"agree": 2, "disagree": 0}, "on_each_pair's_order": {"agree": 1, "disagree": 0}}, "HSE06-D3(BJ) against r²SCAN+rVV10": {"on_each_member's_sign": {"agree": 2, "disagree": 0}, "on_each_pair's_order": {"agree": 1, "disagree": 0}, "mean_difference": 0.165, "mean_absolute_difference_as_percent_of_the_mean_size": 15.1, "mean_absolute_difference_in_changes_between_members_as_percent_of_their_mean_size": 19.4}, "rev-vdW-DF2 against r²SCAN+rVV10": {"on_each_member's_sign": {"agree": 2, "disagree": 0}, "on_each_pair's_order": {"agree": 1, "disagree": 0}, "mean_difference": -0.025, "mean_absolute_difference_as_percent_of_the_mean_size": 2.3, "mean_absolute_difference_in_changes_between_members_as_percent_of_their_mean_size": 2.8}, "RPBE against r²SCAN+rVV10": {"on_each_member's_sign": {"agree": 2, "disagree": 0}, "on_each_pair's_order": {"agree": 1, "disagree": 0}, "mean_difference": 0.2, "mean_absolute_difference_as_percent_of_the_mean_size": 18.3, "mean_absolute_difference_in_changes_between_members_as_percent_of_their_mean_size": 11.1}}}, {"quantity": "the largest rise on the whole way from the reactants to the products, any desorption included, in eV", "methods_and_checks": [{"for": ["to *Ge (a back bond)"], "about": "Plane-wave PAW DFT on slabs in VASP 6.6.1, with no zero-point terms. A learned potential proposed the structures, r²SCAN+rVV10 converged them, and any other method is a single point on those. Where 17 saddles from the same search were set against experiments, mostly for small molecules on silicon and metals, r²SCAN+rVV10's energy from the gas was off by 0.38 eV on average (70% of their mean size), and too low in 16. Against seven measured activation energies of eliminations from silanes, halodisilanes and germanes in the gas, r²SCAN+rVV10 with zero-point terms was off by 0.18 eV on average (8%), and missed our mark on the changes between like reactions (0.28 eV off, or about 100% of their mean size). On those molecules ωB97M-V (7%) and CCSD(T) (5%) met our marks. The highest step of one atom's removal didn't predict the measured activation energies of eight whole etches of Si and SiO₂, and missed our mark. Three of those, all by halogens or their atoms, had a stage for which no path to a stable product was found, and the other five were off by 0.8 eV on average (about 80%). These checks, and any counts of repeated searches, are from calculations in our DFT code, another code. The quickest 26 of 28 steps that were searched afresh in both codes had the same sort of outcome, though in one a search found only a part of the path. Their r²SCAN+rVV10 barriers and other energies differed by a mean 0.018 eV (under 2%), and by at most 0.05 eV but for two reaction energies (0.13 and 0.28 eV), whose searches probably found different products. The other 2 weren't compared. RPBE has no dispersion term, so can put a state that dispersion binds, as it does a large adsorbed molecule, far too high. The methods' agreement is therefore also counted without it."}, {"for": ["to *GeH (a dimer bond)"], "about": "Plane-wave PAW DFT on slabs in VASP 6.6.1, with no zero-point terms. A learned potential proposed the structures, r²SCAN+rVV10 converged them, and any other method is a single point on those. Where 17 saddles from the same search were set against experiments, mostly for small molecules on silicon and metals, r²SCAN+rVV10's energy from the gas was off by 0.38 eV on average (70% of their mean size), and too low in 16. Against seven measured activation energies of eliminations from silanes, halodisilanes and germanes in the gas, r²SCAN+rVV10 with zero-point terms was off by 0.18 eV on average (8%), and missed our mark on the changes between like reactions (0.28 eV off, or about 100% of their mean size). On those molecules ωB97M-V (7%) and CCSD(T) (5%) met our marks. The highest step of one atom's removal didn't predict the measured activation energies of eight whole etches of Si and SiO₂, and missed our mark. Three of those, all by halogens or their atoms, had a stage for which no path to a stable product was found, and the other five were off by 0.8 eV on average (about 80%). These checks, and any counts of repeated searches, are from calculations in our DFT code, another code. The quickest 26 of 28 steps that were searched afresh in both codes had the same sort of outcome, though in one a search found only a part of the path. Their r²SCAN+rVV10 barriers and other energies differed by a mean 0.018 eV (under 2%), and by at most 0.05 eV but for two reaction energies (0.13 and 0.28 eV), whose searches probably found different products. The other 2 weren't compared. RPBE has no dispersion term, so can put a state that dispersion binds, as it does a large adsorbed molecule, far too high. The methods' agreement is therefore also counted without it. A value “on a cluster” is a hybrid's on the slab, corrected to the named method on a cluster that is cut from it, and so isn't independent of that hybrid's."}], "members": [{"member": "to *Ge (a back bond)", "note": "Its own record lists a doubt. The first saddle only exchanges the acid's proton with one of the water's, which the step doesn't need. At the second the bond has already parted, and the water delivers the proton. ", "r²SCAN+rVV10": 1.27, "HSE06-D3(BJ)": 1.47, "rev-vdW-DF2": 1.25, "RPBE": 1.45}, {"member": "to *GeH (a dimer bond)", "note": "Its own record lists a doubt.", "r²SCAN+rVV10": 0.91, "HSE06-D3(BJ)": 1.04, "rev-vdW-DF2": 0.88, "RPBE": 1.13}], "agreement": {"margin": 0.03, "all methods but RPBE": {"on_each_member's_sign": {"agree": 2, "disagree": 0}, "on_each_pair's_order": {"agree": 1, "disagree": 0}}, "all methods": {"on_each_member's_sign": {"agree": 2, "disagree": 0}, "on_each_pair's_order": {"agree": 1, "disagree": 0}}, "HSE06-D3(BJ) against r²SCAN+rVV10": {"on_each_member's_sign": {"agree": 2, "disagree": 0}, "on_each_pair's_order": {"agree": 1, "disagree": 0}, "mean_difference": 0.165, "mean_absolute_difference_as_percent_of_the_mean_size": 15.1, "mean_absolute_difference_in_changes_between_members_as_percent_of_their_mean_size": 19.4}, "rev-vdW-DF2 against r²SCAN+rVV10": {"on_each_member's_sign": {"agree": 2, "disagree": 0}, "on_each_pair's_order": {"agree": 1, "disagree": 0}, "mean_difference": -0.025, "mean_absolute_difference_as_percent_of_the_mean_size": 2.3, "mean_absolute_difference_in_changes_between_members_as_percent_of_their_mean_size": 2.8}, "RPBE against r²SCAN+rVV10": {"on_each_member's_sign": {"agree": 2, "disagree": 0}, "on_each_pair's_order": {"agree": 1, "disagree": 0}, "mean_difference": 0.2, "mean_absolute_difference_as_percent_of_the_mean_size": 18.3, "mean_absolute_difference_in_changes_between_members_as_percent_of_their_mean_size": 11.1}}}, {"quantity": "the saddle's energy from the gas, in eV", "methods_and_checks": [{"for": ["to *Ge (a back bond)"], "about": "Plane-wave PAW DFT on slabs in VASP 6.6.1, with no zero-point terms. A learned potential proposed the structures, r²SCAN+rVV10 converged them, and any other method is a single point on those. Where 17 saddles from the same search were set against experiments, mostly for small molecules on silicon and metals, r²SCAN+rVV10's energy from the gas was off by 0.38 eV on average (70% of their mean size), and too low in 16. Against seven measured activation energies of eliminations from silanes, halodisilanes and germanes in the gas, r²SCAN+rVV10 with zero-point terms was off by 0.18 eV on average (8%), and missed our mark on the changes between like reactions (0.28 eV off, or about 100% of their mean size). On those molecules ωB97M-V (7%) and CCSD(T) (5%) met our marks. The highest step of one atom's removal didn't predict the measured activation energies of eight whole etches of Si and SiO₂, and missed our mark. Three of those, all by halogens or their atoms, had a stage for which no path to a stable product was found, and the other five were off by 0.8 eV on average (about 80%). These checks, and any counts of repeated searches, are from calculations in our DFT code, another code. The quickest 26 of 28 steps that were searched afresh in both codes had the same sort of outcome, though in one a search found only a part of the path. Their r²SCAN+rVV10 barriers and other energies differed by a mean 0.018 eV (under 2%), and by at most 0.05 eV but for two reaction energies (0.13 and 0.28 eV), whose searches probably found different products. The other 2 weren't compared. RPBE has no dispersion term, so can put a state that dispersion binds, as it does a large adsorbed molecule, far too high. The methods' agreement is therefore also counted without it."}, {"for": ["to *GeH (a dimer bond)"], "about": "Plane-wave PAW DFT on slabs in VASP 6.6.1, with no zero-point terms. A learned potential proposed the structures, r²SCAN+rVV10 converged them, and any other method is a single point on those. Where 17 saddles from the same search were set against experiments, mostly for small molecules on silicon and metals, r²SCAN+rVV10's energy from the gas was off by 0.38 eV on average (70% of their mean size), and too low in 16. Against seven measured activation energies of eliminations from silanes, halodisilanes and germanes in the gas, r²SCAN+rVV10 with zero-point terms was off by 0.18 eV on average (8%), and missed our mark on the changes between like reactions (0.28 eV off, or about 100% of their mean size). On those molecules ωB97M-V (7%) and CCSD(T) (5%) met our marks. The highest step of one atom's removal didn't predict the measured activation energies of eight whole etches of Si and SiO₂, and missed our mark. Three of those, all by halogens or their atoms, had a stage for which no path to a stable product was found, and the other five were off by 0.8 eV on average (about 80%). These checks, and any counts of repeated searches, are from calculations in our DFT code, another code. The quickest 26 of 28 steps that were searched afresh in both codes had the same sort of outcome, though in one a search found only a part of the path. Their r²SCAN+rVV10 barriers and other energies differed by a mean 0.018 eV (under 2%), and by at most 0.05 eV but for two reaction energies (0.13 and 0.28 eV), whose searches probably found different products. The other 2 weren't compared. RPBE has no dispersion term, so can put a state that dispersion binds, as it does a large adsorbed molecule, far too high. The methods' agreement is therefore also counted without it. A value “on a cluster” is a hybrid's on the slab, corrected to the named method on a cluster that is cut from it, and so isn't independent of that hybrid's."}], "members": [{"member": "to *Ge (a back bond)", "note": "Its own record lists a doubt. The first saddle only exchanges the acid's proton with one of the water's, which the step doesn't need. At the second the bond has already parted, and the water delivers the proton. ", "r²SCAN+rVV10": -0.18, "HSE06-D3(BJ)": 0.15, "rev-vdW-DF2": -0.11, "RPBE": 0.83}, {"member": "to *GeH (a dimer bond)", "note": "Its own record lists a doubt.", "r²SCAN+rVV10": -0.48, "HSE06-D3(BJ)": -0.23, "rev-vdW-DF2": -0.41, "RPBE": 0.55, "ωB97M-V on a cluster": -0.2}], "agreement": {"margin": 0.03, "all methods but RPBE and ωB97M-V on a cluster": {"on_each_member's_sign": {"agree": 1, "disagree": 1}, "on_each_pair's_order": {"agree": 1, "disagree": 0}}, "all methods": {"on_each_member's_sign": {"agree": 0, "disagree": 2}, "on_each_pair's_order": {"agree": 1, "disagree": 0}}, "HSE06-D3(BJ) against r²SCAN+rVV10": {"on_each_member's_sign": {"agree": 1, "disagree": 1}, "on_each_pair's_order": {"agree": 1, "disagree": 0}, "mean_difference": 0.29, "mean_absolute_difference_as_percent_of_the_mean_size": 87.9, "mean_absolute_difference_in_changes_between_members_as_percent_of_their_mean_size": 26.7}, "rev-vdW-DF2 against r²SCAN+rVV10": {"on_each_member's_sign": {"agree": 2, "disagree": 0}, "on_each_pair's_order": {"agree": 1, "disagree": 0}, "mean_difference": 0.07, "mean_absolute_difference_as_percent_of_the_mean_size": 21.2, "mean_absolute_difference_in_changes_between_members_as_percent_of_their_mean_size": 0.0}, "RPBE against r²SCAN+rVV10": {"on_each_member's_sign": {"agree": 0, "disagree": 2}, "on_each_pair's_order": {"agree": 1, "disagree": 0}, "mean_difference": 1.02, "mean_absolute_difference_as_percent_of_the_mean_size": 309.1, "mean_absolute_difference_in_changes_between_members_as_percent_of_their_mean_size": 6.7}}}, {"quantity": "the adsorption energy, in eV", "methods_and_checks": [{"for": ["to *Ge (a back bond)"], "about": "Plane-wave PAW DFT on slabs in VASP 6.6.1, with no zero-point terms. A learned potential proposed the structures, r²SCAN+rVV10 converged them, and any other method is a single point on those. Where 17 saddles from the same search were set against experiments, mostly for small molecules on silicon and metals, r²SCAN+rVV10's energy from the gas was off by 0.38 eV on average (70% of their mean size), and too low in 16. Against seven measured activation energies of eliminations from silanes, halodisilanes and germanes in the gas, r²SCAN+rVV10 with zero-point terms was off by 0.18 eV on average (8%), and missed our mark on the changes between like reactions (0.28 eV off, or about 100% of their mean size). On those molecules ωB97M-V (7%) and CCSD(T) (5%) met our marks. The highest step of one atom's removal didn't predict the measured activation energies of eight whole etches of Si and SiO₂, and missed our mark. Three of those, all by halogens or their atoms, had a stage for which no path to a stable product was found, and the other five were off by 0.8 eV on average (about 80%). These checks, and any counts of repeated searches, are from calculations in our DFT code, another code. The quickest 26 of 28 steps that were searched afresh in both codes had the same sort of outcome, though in one a search found only a part of the path. Their r²SCAN+rVV10 barriers and other energies differed by a mean 0.018 eV (under 2%), and by at most 0.05 eV but for two reaction energies (0.13 and 0.28 eV), whose searches probably found different products. The other 2 weren't compared. RPBE has no dispersion term, so can put a state that dispersion binds, as it does a large adsorbed molecule, far too high. The methods' agreement is therefore also counted without it."}, {"for": ["to *GeH (a dimer bond)"], "about": "Plane-wave PAW DFT on slabs in VASP 6.6.1, with no zero-point terms. A learned potential proposed the structures, r²SCAN+rVV10 converged them, and any other method is a single point on those. Where 17 saddles from the same search were set against experiments, mostly for small molecules on silicon and metals, r²SCAN+rVV10's energy from the gas was off by 0.38 eV on average (70% of their mean size), and too low in 16. Against seven measured activation energies of eliminations from silanes, halodisilanes and germanes in the gas, r²SCAN+rVV10 with zero-point terms was off by 0.18 eV on average (8%), and missed our mark on the changes between like reactions (0.28 eV off, or about 100% of their mean size). On those molecules ωB97M-V (7%) and CCSD(T) (5%) met our marks. The highest step of one atom's removal didn't predict the measured activation energies of eight whole etches of Si and SiO₂, and missed our mark. Three of those, all by halogens or their atoms, had a stage for which no path to a stable product was found, and the other five were off by 0.8 eV on average (about 80%). These checks, and any counts of repeated searches, are from calculations in our DFT code, another code. The quickest 26 of 28 steps that were searched afresh in both codes had the same sort of outcome, though in one a search found only a part of the path. Their r²SCAN+rVV10 barriers and other energies differed by a mean 0.018 eV (under 2%), and by at most 0.05 eV but for two reaction energies (0.13 and 0.28 eV), whose searches probably found different products. The other 2 weren't compared. RPBE has no dispersion term, so can put a state that dispersion binds, as it does a large adsorbed molecule, far too high. The methods' agreement is therefore also counted without it. A value “on a cluster” is a hybrid's on the slab, corrected to the named method on a cluster that is cut from it, and so isn't independent of that hybrid's."}], "members": [{"member": "to *Ge (a back bond)", "note": "Its own record lists a doubt.", "r²SCAN+rVV10": -1.45, "HSE06-D3(BJ)": -1.32, "rev-vdW-DF2": -1.36, "RPBE": -0.62}, {"member": "to *GeH (a dimer bond)", "note": "Its own record lists a doubt.", "r²SCAN+rVV10": -1.39, "HSE06-D3(BJ)": -1.27, "rev-vdW-DF2": -1.29, "RPBE": -0.58}], "agreement": {"margin": 0.03, "all methods but RPBE": {"on_each_member's_sign": {"agree": 2, "disagree": 0}, "on_each_pair's_order": {"agree": 1, "disagree": 0}}, "all methods": {"on_each_member's_sign": {"agree": 2, "disagree": 0}, "on_each_pair's_order": {"agree": 1, "disagree": 0}}, "HSE06-D3(BJ) against r²SCAN+rVV10": {"on_each_member's_sign": {"agree": 2, "disagree": 0}, "on_each_pair's_order": {"agree": 1, "disagree": 0}, "mean_difference": 0.125, "mean_absolute_difference_as_percent_of_the_mean_size": 8.8, "mean_absolute_difference_in_changes_between_members_as_percent_of_their_mean_size": 16.7}, "rev-vdW-DF2 against r²SCAN+rVV10": {"on_each_member's_sign": {"agree": 2, "disagree": 0}, "on_each_pair's_order": {"agree": 1, "disagree": 0}, "mean_difference": 0.095, "mean_absolute_difference_as_percent_of_the_mean_size": 6.7, "mean_absolute_difference_in_changes_between_members_as_percent_of_their_mean_size": 16.7}, "RPBE against r²SCAN+rVV10": {"on_each_member's_sign": {"agree": 2, "disagree": 0}, "on_each_pair's_order": {"agree": 1, "disagree": 0}, "mean_difference": 0.82, "mean_absolute_difference_as_percent_of_the_mean_size": 57.7, "mean_absolute_difference_in_changes_between_members_as_percent_of_their_mean_size": 33.3}}}, {"quantity": "the reaction energy, in eV", "methods_and_checks": [{"for": ["to *Ge (a back bond)"], "about": "Plane-wave PAW DFT on slabs in VASP 6.6.1, with no zero-point terms. A learned potential proposed the structures, r²SCAN+rVV10 converged them, and any other method is a single point on those. Where 17 saddles from the same search were set against experiments, mostly for small molecules on silicon and metals, r²SCAN+rVV10's energy from the gas was off by 0.38 eV on average (70% of their mean size), and too low in 16. Against seven measured activation energies of eliminations from silanes, halodisilanes and germanes in the gas, r²SCAN+rVV10 with zero-point terms was off by 0.18 eV on average (8%), and missed our mark on the changes between like reactions (0.28 eV off, or about 100% of their mean size). On those molecules ωB97M-V (7%) and CCSD(T) (5%) met our marks. The highest step of one atom's removal didn't predict the measured activation energies of eight whole etches of Si and SiO₂, and missed our mark. Three of those, all by halogens or their atoms, had a stage for which no path to a stable product was found, and the other five were off by 0.8 eV on average (about 80%). These checks, and any counts of repeated searches, are from calculations in our DFT code, another code. The quickest 26 of 28 steps that were searched afresh in both codes had the same sort of outcome, though in one a search found only a part of the path. Their r²SCAN+rVV10 barriers and other energies differed by a mean 0.018 eV (under 2%), and by at most 0.05 eV but for two reaction energies (0.13 and 0.28 eV), whose searches probably found different products. The other 2 weren't compared. RPBE has no dispersion term, so can put a state that dispersion binds, as it does a large adsorbed molecule, far too high. The methods' agreement is therefore also counted without it."}, {"for": ["to *GeH (a dimer bond)"], "about": "Plane-wave PAW DFT on slabs in VASP 6.6.1, with no zero-point terms. A learned potential proposed the structures, r²SCAN+rVV10 converged them, and any other method is a single point on those. Where 17 saddles from the same search were set against experiments, mostly for small molecules on silicon and metals, r²SCAN+rVV10's energy from the gas was off by 0.38 eV on average (70% of their mean size), and too low in 16. Against seven measured activation energies of eliminations from silanes, halodisilanes and germanes in the gas, r²SCAN+rVV10 with zero-point terms was off by 0.18 eV on average (8%), and missed our mark on the changes between like reactions (0.28 eV off, or about 100% of their mean size). On those molecules ωB97M-V (7%) and CCSD(T) (5%) met our marks. The highest step of one atom's removal didn't predict the measured activation energies of eight whole etches of Si and SiO₂, and missed our mark. Three of those, all by halogens or their atoms, had a stage for which no path to a stable product was found, and the other five were off by 0.8 eV on average (about 80%). These checks, and any counts of repeated searches, are from calculations in our DFT code, another code. The quickest 26 of 28 steps that were searched afresh in both codes had the same sort of outcome, though in one a search found only a part of the path. Their r²SCAN+rVV10 barriers and other energies differed by a mean 0.018 eV (under 2%), and by at most 0.05 eV but for two reaction energies (0.13 and 0.28 eV), whose searches probably found different products. The other 2 weren't compared. RPBE has no dispersion term, so can put a state that dispersion binds, as it does a large adsorbed molecule, far too high. The methods' agreement is therefore also counted without it. A value “on a cluster” is a hybrid's on the slab, corrected to the named method on a cluster that is cut from it, and so isn't independent of that hybrid's."}], "members": [{"member": "to *Ge (a back bond)", "note": "Its own record lists a doubt.", "r²SCAN+rVV10": -0.9, "HSE06-D3(BJ)": -0.68, "rev-vdW-DF2": -0.76, "RPBE": -0.36}, {"member": "to *GeH (a dimer bond)", "note": "Its own record lists a doubt. It's to the lowest product found. The path's own is -1.44 eV in r²SCAN+rVV10.", "r²SCAN+rVV10": -1.5, "HSE06-D3(BJ)": -1.31, "rev-vdW-DF2": -1.31, "RPBE": -0.85}], "agreement": {"margin": 0.03, "all methods but RPBE": {"on_each_member's_sign": {"agree": 2, "disagree": 0}, "on_each_pair's_order": {"agree": 1, "disagree": 0}}, "all methods": {"on_each_member's_sign": {"agree": 2, "disagree": 0}, "on_each_pair's_order": {"agree": 1, "disagree": 0}}, "HSE06-D3(BJ) against r²SCAN+rVV10": {"on_each_member's_sign": {"agree": 2, "disagree": 0}, "on_each_pair's_order": {"agree": 1, "disagree": 0}, "mean_difference": 0.205, "mean_absolute_difference_as_percent_of_the_mean_size": 17.1, "mean_absolute_difference_in_changes_between_members_as_percent_of_their_mean_size": 5.0}, "rev-vdW-DF2 against r²SCAN+rVV10": {"on_each_member's_sign": {"agree": 2, "disagree": 0}, "on_each_pair's_order": {"agree": 1, "disagree": 0}, "mean_difference": 0.165, "mean_absolute_difference_as_percent_of_the_mean_size": 13.7, "mean_absolute_difference_in_changes_between_members_as_percent_of_their_mean_size": 8.3}, "RPBE against r²SCAN+rVV10": {"on_each_member's_sign": {"agree": 2, "disagree": 0}, "on_each_pair's_order": {"agree": 1, "disagree": 0}, "mean_difference": 0.595, "mean_absolute_difference_as_percent_of_the_mean_size": 49.6, "mean_absolute_difference_in_changes_between_members_as_percent_of_their_mean_size": 18.3}}}]}